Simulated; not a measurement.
{"formula": "SrIn5Al", "space_group": "P4/mmm", "property": "Bader charges", "method": {"name": "r²SCAN, with Bader's analysis of the density", "program": "our DFT code", "known_error": "In our tests on over 100 crystals, our DFT code's and VASP's mean charges of an element differed by 0.01 e in the median, and by about 0.3 e at most, in perchlorates, where our DFT code's match a calculation with all the electrons."}, "notes": ["A Bader charge is not an oxidation state: in a salt it's usually smaller, and in an alloy it also counts how the atoms share the space.", "Our own script averages the atoms' charges, and gives any maximum of the density on a bond between two like atoms of a non-metal or metalloid to those atoms.", "Electrons between the atoms, as in an electride, count as an atom's unless the density has a maximum there."], "structure": {"cell": {"a": 4.933, "c": 7.709}, "sites": [["Sr", "1a", 0, 0, 0], ["In", "1c", 0.5, 0.5, 0], ["In", "4i", 0, 0.5, 0.2982], ["Al", "1b", 0, 0, 0.5]], "relaxed_in": "r²SCAN", "starting_structure": "a calculated one from the Alexandria database"}, "values": {"mean_charges_e": {"Sr": 1.27, "In": -0.33, "Al": 0.4}, "mean_basin_volumes_Å3": {"Sr": 19.2, "In": 30.2, "Al": 17.5}}, "ground_state": {"method": "r²SCAN", "program": "our DFT code", "energy_above_hull_meV_per_atom": 85, "magnetic_order": "none"}, "run_times": {"this_property": ["Our DFT code, r²SCAN single point with Bader charges (7 atoms, 490 k-points): 13 s on 4 vCPUs (AMD EPYC)."]}}